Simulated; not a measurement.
{"formula": "BiF5", "space_group": "C2/c", "property": "electronic permittivity and Born charges", "method": {"name": "HSE06 perturbation theory, with the ions held, on the structure from r²SCAN+rVV10", "program": "dft", "known_error": "In our tests of HSE06 on 19 crystals without moments, the electronic permittivity was typically 2% from the measured one, and at worst 35% too low."}, "notes": ["The indices and the reflectance, at normal incidence, hold well below the gap and above the vibrations, and the polarisability is by Clausius and Mossotti's relation. A single permittivity is a mean over directions, and the single index and the reflectance follow from the mean electronic permittivity. The principal indices are listed lowest first, and the birefringence is their spread.", "Tensors have x along a and y in the plane of a and b, and a Born tensor is that of the atom at its site's listed position, with a row for each direction of the field. An element's sites are numbered in the structure's order.", "The structure's stability wasn't tested in HSE06.", "The values leave out spin–orbit coupling.", "The remaining notes are on the crystal's structure and ground state.", "The gap of a halide in r²SCAN+rVV10 is typically 25 to 35% too narrow, by our tests."], "caution": "The crystal's structure or ground state is in some doubt; see the notes after the results.", "structure": {"cell": {"a": 9.681, "b": 4.891, "c": 7.96, "beta": 115.15}, "sites": [["Bi", "4a", 0, 0, 0], ["F", "4e", 0, 0.1624, 0.25], ["F", "8f", 0.0952, 0.3296, 0.9542], ["F", "8f", 0.2025, 0.1582, 0.6457]], "relaxed_in": "r²SCAN+rVV10", "starting_structure": "a calculated one from the Materials Project"}, "values": {"electronic_permittivity": 2.44, "refractive_index": 1.56, "principal_refractive_indices": [1.543, 1.568, 1.571], "birefringence": 0.029, "reflectance_below_the_gap": 0.048, "electronic_polarisability_Å3_per_formula_unit": 6.59, "electronic_permittivity_tensor": [[2.47, 0, 0], [0, 2.38, 0], [0, 0, 2.46]], "born_charges_e": [{"site": "Bi", "mean": 4.24, "tensor": [[4.04, -0.12, -0.47], [0.02, 3.77, 0.25], [-0.48, 0.48, 4.9]]}, {"site": "F1", "mean": -1.27, "tensor": [[-0.95, 0, 0.77], [0, -0.69, 0], [0.74, 0, -2.18]]}, {"site": "F2", "mean": -0.73, "tensor": [[-0.68, -0.17, 0.04], [-0.17, -0.89, 0.02], [0.03, 0.02, -0.63]]}, {"site": "F3", "mean": -0.75, "tensor": [[-0.87, -0.12, -0.19], [-0.11, -0.65, -0.07], [-0.17, -0.09, -0.72]]}]}, "ground_state": {"method": "r²SCAN+rVV10", "program": "dft", "energy_above_hull_meV_per_atom": 7, "magnetic_order": "none"}, "notes_on_the_results": {"notes": ["The remaining notes are on the crystal's structure and ground state.", "The crystal's relaxation moved far from the starting structure.", "The crystal lies 7 meV per atom above another structure of this formula, a measured one (COD 1537392) in space group I4/m."]}, "run_times": {"this_property": ["HSE06 single point (12 atoms, 30 k-points): 13 s on 16 vCPUs (Intel Xeon).", "HSE06 DFPT permittivity and Born charges with their ground state (12 atoms, 30 k-points, further k-points of its own for the field's response): 75 s on 16 vCPUs (Intel Xeon).", "Together these used 23 vCPU-minutes."]}}